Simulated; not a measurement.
{"formula": "K2Se", "space_group": "Pnma", "property": "refractive index and optical absorption", "method": {"name": "r²SCAN+rVV10 by independent particles, moved to HSE06's gap, without excitons, local fields, phonons or spin–orbit coupling", "program": "dft", "known_error": "In our tests on 54 crystals with direct gaps over 1.2 eV, it missed the refractive index measured below the gap by 3% on average, while Abbe numbers were about a quarter too high, and absorption near the edge was often only half the measured."}, "notes": ["The onsets share the error of HSE06's gap. In our tests on 150 semiconductors to which it gave 1 to 4 eV, HSE06 missed the measured gap by 0.3 eV on average, and was up to about 1 eV too narrow in ionic ones.", "The remaining notes are on the crystal's structure and ground state.", "The gap in r²SCAN+rVV10 is typically 20 to 30% too narrow, by our tests."], "caution": "Some of these results are doubtful; see the notes after them.", "structure": {"cell": {"a": 8.115, "b": 4.999, "c": 9.813}, "sites": [["K", "4c", 0.026, 0.25, 0.1759], ["K", "4c", 0.1506, 0.25, 0.573], ["Se", "4c", 0.2501, 0.25, 0.8868]], "relaxed_in": "r²SCAN+rVV10", "starting_structure": "a guess, made by putting other elements into another crystal's structure, and relaxing or resizing it with learned potentials"}, "values": {"refractive_index_at_long_wavelengths": 1.9, "electronic_permittivity": 3.6, "refractive_index_at_589_nm": 1.99, "refractive_index_at_589_nm_by_polarisation": {"along a": 1.99, "along b": 1.98, "along c": 2.0}, "birefringence_at_long_wavelengths": 0.017, "birefringence_at_589_nm": 0.021, "abbe_number": 11, "onset_of_direct_absorption_at_1_per_μm_eV": 3.04, "onset_above_band_gap_eV": 0.08, "onset_of_direct_absorption_at_10_per_μm_eV": 3.88, "direct_absorption_at_589_nm_per_μm": 0, "efficiency_of_an_ideal_solar_cell_0.5_μm_thick_by_direct_absorption_percent": 4.2}, "ground_state": {"method": "r²SCAN+rVV10", "program": "dft", "energy_above_hull_meV_per_atom": 0, "magnetic_order": "none"}, "notes_on_the_results": {"notes": ["Every transition is moved up by 0.41 eV, which makes the least direct gap 2.95 eV, as in HSE06. That is also its band gap.", "The transition across r²SCAN+rVV10's least direct gap, at Γ, is allowed: its Kane energy 2|p|²/m is 1.86 eV, as a mean over polarisations (5.6 along a, 0.00 along b and 0.00 along c). Another strong transition lies only 0.15 eV higher, and isn't counted.", "Some polarisation reaches 1 per μm at 2.97 eV, and at 3.18 eV all of them do, a spread of 0.21 eV. By axis, it is first reached at 2.97 eV along a, 3.11 eV along b and 3.18 eV along c.", "Up to 10 eV, the mean ε₂, smoothed by 0.1 eV, has peaks of 6.5 at 5.2 eV and 4.7 at 6.3 eV.", "Sunlight (AM1.5G) offers 2.1 mA/cm² above the band gap of 2.95 eV, of which a film 500 nm thick on a mirror, with no reflection at its front, absorbs 1.7. With only the radiative loss of a perfect absorber with that gap, a film's efficiency would be 4.2%.", "Spin–orbit coupling, which is left out, narrows the band gap by 0.06 eV, and may move the onsets by as much."]}, "run_times": {"this_property": ["HSE06 single point with band energies (12 atoms, 45 k-points, bands at 7 k-points): 43 s on 16 vCPUs (Intel Xeon).", "r²SCAN+rVV10 single point with independent-particle optics (12 atoms, 54 k-points, 137 bands, k·p interpolation between the k-points): 78 s on 4 vCPUs (Intel Xeon).", "r²SCAN+rVV10 single point with independent-particle optics (12 atoms, 54 k-points, 1 k-point for the optics, 29 empty bands): 46 s on 4 vCPUs (Intel Xeon).", "Together these used 20 vCPU-minutes."]}}